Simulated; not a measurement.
{"formula": "Zr6TiBi2", "space_group": "P-62m", "property": "surface energy and work function", "of": {"face": "(1 1 -2 0)", "terminations": ["Zr, with 2 Zr at 2.15 Å beneath it as cut", "Zr, with 2 Zr at 0.34 Å and TiBi2 at 1.89 Å beneath it as cut"]}, "method": {"name": "r²SCAN on a slab", "program": "dft", "known_error": "In our r²SCAN tests, work functions were 0.2 eV too low on average and up to 0.7 (37 faces of 16 crystals), and five elements' mean surface energies within 21% of measurement; compounds' are untested."}, "notes": ["The surface stress is rough: in our test on one face of a metal, it went from 0.8 to 1.9 N/m with the mesh and the thickness.", "The cut isn't flat, but goes round some atoms.", "The cut breaks 22.5 Zr–Bi (3.04 to 3.11 Å) and 15.0 Zr–Zr (3.47 Å) bonds per nm², for the two new faces together.", "The slab's two sides differ, so its energy and stress are their means, and any pair of numbers is in the order of the terminations.", "The slab is bare and stoichiometric. A learned potential (PET-OMat) chose its cut and starting positions, from which r²SCAN relaxed it, with its middle held. A reconstruction may have been missed, and no other thickness was tried.", "The values leave out spin–orbit coupling."], "values": {"mean_surface_energy_J_per_m2": 1.46, "work_function_eV": [3.23, 3.42], "mean_tensile_surface_stress_averaged_over_directions_N_per_m": 0.9, "outer_atoms_move_out_from_slab_middle_A": [{"Zr": -0.35}, {"Zr": -0.04}]}, "structure": {"cell": {"a": 7.842, "c": 3.926}, "sites": [["Zr", "3f", 0.3948, 0, 0], ["Zr", "3g", 0.7596, 0, 0.5], ["Ti", "1a", 0, 0, 0], ["Bi", "2d", "1/3", "2/3", 0.5]], "relaxed_in": "r²SCAN", "starting_structure": "a calculated one from the Open Quantum Materials Database", "slab": {"atoms": 27, "thickness_A": 11.8, "surface_cell": {"a": 3.93, "b": 13.58, "gamma": 90.0}}}, "ground_state": {"method": "r²SCAN", "program": "dft", "energy_above_hull_meV_per_atom": 0, "magnetic_order": "none"}, "notes_on_the_results": {"notes": ["Another cut of this face gives 1.35 J/m², as the mean of its two sides."]}, "run_times": {"this_property": ["The learned potential PET-OMat, first guess at the structure, which DFT may not use (9 atoms): 9 s on 4 vCPUs (AMD EPYC).", "The learned potential PET-OMat, screening and relaxations of candidate slabs, 3 runs (at most 112 atoms): from 24 s (1 face) to 2.4 min (9 faces) on 16 vCPUs (Intel Xeon), summing to 3.6 min.", "r²SCAN relaxation in a fixed cell, 4 runs (cell with vacuum): from 34 s (18 atoms, 50 k-points, 6 steps) to 69 s (27 atoms, 25 k-points, 6 steps) on 16 vCPUs, summing to 3.7 min.", "r²SCAN single point, 4 runs (cell with vacuum): from 26 s (27 atoms, 49 k-points) to 65 s (27 atoms, 56 k-points) on 16 vCPUs, summing to 2.8 min.", "r²SCAN single point, 3 runs (9 atoms): from 36 s (833 k-points) to 2.5 min (952 k-points) on 4 vCPUs (Intel Xeon), summing to 5.0 min.", "Together these used 3.1 vCPU-hours.", "These runs were for 4 cuts of its faces together."]}}